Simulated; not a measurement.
{"formula": "SrIrAl4", "space_group": "Cmcm", "property": "Bader charges", "method": {"name": "r²SCAN, with Bader's analysis of the density", "program": "our DFT code", "known_error": "In our tests on over 100 crystals, our DFT code's and VASP's mean charges of an element differed by 0.01 e in the median, and by about 0.3 e at most, in perchlorates, where our DFT code's match a calculation with all the electrons."}, "notes": ["Sites are numbered by element in the order of the structure's list, and are given only where an element's atoms differ by 0.05 e or more.", "A Bader charge is not an oxidation state: in a salt it's usually smaller, and in an alloy it also counts how the atoms share the space.", "Our own script averages the atoms' charges, and gives any maximum of the density on a bond between two like atoms of a non-metal or metalloid to those atoms.", "Electrons between the atoms, as in an electride, count as an atom's unless the density has a maximum there.", "The values leave out spin–orbit coupling."], "structure": {"cell": {"a": 4.217, "b": 16.454, "c": 6.857}, "sites": [["Sr", "4c", 0, 0.3814, 0.25], ["Ir", "4c", 0, 0.7233, 0.25], ["Al", "4a", 0, 0, 0], ["Al", "4c", 0, 0.576, 0.25], ["Al", "8f", 0, 0.1927, 0.0552]], "relaxed_in": "r²SCAN", "starting_structure": "a calculated one from the Alexandria database"}, "values": {"mean_charges_e": {"Sr": 1.26, "Ir": -4.42, "Al": 0.79}, "charges_of_unlike_sites_e": {"Al1": -0.51, "Al2": 0.57, "Al3": 1.55}, "mean_basin_volumes_Å3": {"Sr": 17.9, "Ir": 38.1, "Al": 15.7}}, "ground_state": {"method": "r²SCAN", "program": "our DFT code", "energy_above_hull_meV_per_atom": 106, "magnetic_order": "none"}, "notes_on_the_results": {"notes": ["The remaining notes are on the crystal's structure and ground state.", "Another structure of this formula, one built by analogy with a form of SrIrIn₄, in space group Pmma, lies 92 meV per atom below the crystal."]}, "run_times": {"this_property": ["Our DFT code, r²SCAN single point with Bader charges (12 atoms, 360 k-points): 30 s on 4 vCPUs (AMD EPYC)."]}}